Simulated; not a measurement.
{"formula": "CsRb2IrF6", "space_group": "Pmmn", "property": "electric field gradients and quadrupole couplings", "method": {"name": "r²SCAN", "program": "dft", "known_error": "These runs use's own PAW data, which differ from the ground state's."}, "notes": ["The gradients are for atoms at rest. Vzz is the tensor's principal value of largest size. A coupling is the size of eQVzz/h, for the isotope's tabulated quadrupole moment Q (Stone, IAEA, INDC(NDS)-0833, 2021). A site's number counts its element's sites in the structure's order.", "Spin–orbit coupling is left out, which can move the gradients at and beside Ir. In our tests it moved some heavy elements' by next to nothing, and Bi's in Bi₂Se₃ by over half.", "The remaining notes are on the crystal's structure and ground state.", "In our tests on compounds of Rh, Ir, Pd, Pt or Au with oxygen or a halogen, the gap in r²SCAN was typically 30 to 50% narrower than HSE06's, which may itself be too wide.", "With spin–orbit coupling a gap in r²SCAN is usually too narrow, so it needn't be nearer the real one than the gap without."], "structure": {"origin_choice": 2, "cell": {"a": 6.028, "b": 9.223, "c": 7.759}, "sites": [["Cs", "2a", 0.25, 0.25, 0.1657], ["Rb", "4e", 0.25, 0.0394, 0.6652], ["Ir", "2b", 0.25, 0.75, 0.3251], ["F", "4e", 0.25, 0.5312, 0.3223], ["F", "4f", 0.5129, 0.25, 0.8574], ["F", "4f", 0.519, 0.25, 0.485]], "relaxed_in": "r²SCAN", "starting_structure": "a calculated one from the Alexandria database"}, "values": {"sites": {"Cs": {"Vzz_1e21_V_per_m2": -12.4, "asymmetry": 0.63, "isotope": "133Cs", "quadrupole_coupling_size_MHz": 1.02, "highest_NQR_line_MHz": 0.21}, "Rb": {"Vzz_1e21_V_per_m2": 4.25, "asymmetry": 0.39, "isotope": "87Rb", "quadrupole_coupling_size_MHz": 13.7, "highest_NQR_line_MHz": 7.03}, "Ir": {"Vzz_1e21_V_per_m2": 0.74, "asymmetry": 0.2, "Vzz_axis": "along b (towards a neighbouring F)", "isotope": "191Ir", "quadrupole_coupling_size_MHz": 14.7, "highest_NQR_line_MHz": 7.39}, "F1": {"Vzz_1e21_V_per_m2": 14.2, "asymmetry": 0.09}, "F2": {"Vzz_1e21_V_per_m2": 14.7, "asymmetry": 0.03}, "F3": {"Vzz_1e21_V_per_m2": 13.9, "asymmetry": 0.0}}}, "ground_state": {"method": "r²SCAN", "program": "dft", "energy_above_hull_meV_per_atom": 34, "magnetic_order": "none"}, "notes_on_the_results": {"notes": ["By Löwdin's projections in the DFT code, Ir's d orbitals hold 7.18 electrons, and dxy + dx²−y² − (dxz + dyz)/2 − dz² is 0.00, with z along the axis of Vzz. These counts move charge from anions to cations, so they compare only between sites with like neighbours, and to about 0.03 electron. A positive imbalance makes Vzz more positive, but uneven p orbitals, which aren't counted, often outweigh it.", "The gradient at Ir is less sure than the known error says."]}, "run_times": {"this_property": ["r²SCAN single point with electric field gradients (20 atoms, 90 k-points): 22 s on 4 vCPUs (Intel Xeon).", "r²SCAN single point (20 atoms, 90 k-points): 38 s on 4 vCPUs (Intel Xeon).", "Together these used 4.0 vCPU-minutes."]}}